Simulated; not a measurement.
{"formula": "AgAu3Sn", "space_group": "Cmcm", "property": "relaxed structure and formation energy", "method": {"name": "r²SCAN", "program": "dft", "known_error": "On alloys and other crystals with few anions or none in our tests, it missed measured formation enthalpies by 0.05 eV per atom and volumes by 1.5% on average. Its competing phases and elements may have used any of our builds. Put on one zero, their energies agreed within 0.13 meV per atom in nine of ten, but about one magnetic run in fifty ended in another state."}, "notes": ["The values with spin–orbit coupling rest on a further run, with no atom moved. All the others leave it out.", "The hull is built from a list of measured and predicted phases of these elements, in the same method. Most of those were relaxed by a learned potential and then loosely by DFT, which in a few left the potential's cell as it was.", "In our tests the cohesive energies of 22 transition metals missed by 0.4 eV per atom on average, and a compound carries its elements' errors in proportion.", "The states at the Fermi level are averaged over about 0.1 eV.", "A label such as Au1 counts that element's sites, in the structure's order.", "The formation energy is relative to fcc Ag, fcc Au and grey Sn.", "Our list of phases has no other structure of this formula, so none was compared.", "r²SCAN puts grey tin, the reference for Sn, about 0.1 eV per atom too far below white tin, the metal (against the real difference in Mehl et al., arXiv:2010.07168). So a metal's formation energy can be about 0.1 eV too high for each Sn atom, as our fit to measured intermetallics also finds, with a wide scatter. That changes its energy above the hull only where elemental Sn is a competing phase."], "values": {"formation_energy_eV_per_atom": -0.031, "energy_above_hull_meV_per_atom": 60, "cohesive_energy_eV_per_atom": 3.31, "band_gap_eV": 0.0, "states_at_fermi_level_per_eV_per_atom": 0.27, "unenhanced_sommerfeld_coefficient_mJ_per_K2_per_mol_of_atoms": 0.64, "density_g_per_cm3": 14.29, "volume_Å3_per_atom": 19.0, "magnetic_order": "none", "formation_energy_with_spin_orbit_eV_per_atom": -0.022, "band_gap_with_spin_orbit_eV": 0.0, "states_at_fermi_level_with_spin_orbit_per_eV_per_atom": 0.28, "dimensions_of_bonding": 3, "is_polar": false, "nearest_neighbours_Å": {"Ag–Au": 2.85, "Au–Au": 2.87, "Au–Sn": 2.88}, "neighbours": {"Ag": "9 Au at 2.85 to 2.99 Å and 1 Sn at 3.01 Å", "Au1": "5 Au (1 at 2.87 and 4 at 2.96 Å), 3 Sn (1 at 2.88 and 2 at 2.92 Å) and 2 Ag at 2.90 Å", "Au2": "2 Au at 2.87 and 2.89 Å, 4 Sn at 2.96 Å and 4 Ag (2 at 2.97 and 2 at 2.99 Å)", "Au3": "3 Ag (1 at 2.85 and 2 at 2.90 Å), 5 Au (1 at 2.89 and 4 at 2.96 Å) and 2 Sn at 2.91 Å", "Sn": "9 Au at 2.88 to 2.96 Å and 1 Ag at 3.01 Å"}, "lowest_mixture_of_other_formulas": [{"formula": "AuSn", "space_group": "P6_3/mmc", "share_of_atoms": 0.4, "formation_energy_eV_per_atom": -0.13, "structure_is_from": "the Materials Project"}, {"formula": "Ag2Au3", "space_group": "P4/m", "share_of_atoms": 0.333, "formation_energy_eV_per_atom": -0.071, "structure_is_from": "OQMD"}, {"formula": "AgAu3", "space_group": "Pm-3m", "share_of_atoms": 0.267, "formation_energy_eV_per_atom": -0.06, "structure_is_from": "the Materials Project"}], "energy_above_that_mixture_meV_per_atom": 60}, "structure": {"cell": {"a": 5.108, "b": 14.507, "c": 5.127}, "sites": [["Ag", "4c", 0, 0.1454, 0.25], ["Au", "4c", 0, 0.5513, 0.25], ["Au", "4c", 0, 0.7492, 0.25], ["Au", "4c", 0, 0.9487, 0.25], ["Sn", "4c", 0, 0.3527, 0.25]], "relaxed_in": "r²SCAN", "before_relaxation": {"source": "a calculated one from the Alexandria database", "space_group": "C2/c", "cell": {"a": 5.172, "b": 14.749, "c": 5.283, "beta": 107.49}, "sites": [["Ag", "4e", 0, 0.1463, 0.25], ["Au", "4e", 0, 0.5518, 0.25], ["Au", "4e", 0, 0.7494, 0.25], ["Au", "4e", 0, 0.9494, 0.25], ["Sn", "4e", 0, 0.3535, 0.25]]}}, "notes_on_the_results": {"notes": ["DFT reaches this structure both by itself and after a learned potential has taken the relaxation's first steps. No distortion of lower symmetry was looked for, except any that an order of spins or orbitals brings, so the crystal may be unstable against one.", "The crystal's relaxation began in space group C2/c with 10 atoms in the primitive cell, and ended within 0.03 Å of the higher symmetry of space group Cmcm.", "No lower state came from starting with parallel spins."]}, "run_times": {"relaxation_and_ground_state": ["The learned potential PET-MAD, first guess at the structure, which DFT may not use (10 atoms): 10 s on 4 vCPUs (Intel Xeon).", "r²SCAN single point, 3 runs (10 atoms): from 12 s to 13 s (both of those: 60 k-points, spin-polarised) on 4 vCPUs (AMD EPYC), summing to 37 s.", "r²SCAN single point, 3 runs (10 atoms): from 10 s (192 k-points, spin-polarised, light settings) to 19 s (480 k-points) on 16 vCPUs (AMD EPYC), summing to 40 s.", "r²SCAN relaxation, 7 runs (10 atoms): from 12 s (108 k-points, 6 steps) to 48 s (480 k-points, 9 steps) on 16 vCPUs (AMD EPYC), summing to 3.5 min.", "r²SCAN single point with band energies (10 atoms, 240 k-points, bands at 391 k-points): 20 s on 16 vCPUs (AMD EPYC).", "r²SCAN single point with density of states (10 atoms, 108 k-points, 864-point k-mesh for the density of states): 16 s on 16 vCPUs (AMD EPYC).", "r²SCAN+SOC single point with density of states (10 atoms, 108 k-points, 864-point k-mesh for the density of states): 42 s on 16 vCPUs (AMD EPYC).", "Together these used 91 vCPU-minutes."]}}